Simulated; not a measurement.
{"formula": "Rb2O2H2SeCl4", "space_group": "Cmc2_1", "property": "lattice thermal conductivity", "of": {"temperature_K": 300}, "method": {"name": "the phonons' Boltzmann equation with three-phonon, four-phonon and isotope scattering, and wave-like tunnelling between branches, on forces from r²SCAN", "program": "The DFT code, phono3py 4.13 and FourPhonon 1.3, with our own scripts for the force constants", "known_error": "In our tests near 300 K, some in PBEsol, crystals that were too anharmonic for this method or had imaginary modes came out at 0.3 to 4 times the measured value."}, "notes": ["An element's sites are numbered in the order in which the structure lists them.", "Wavevectors q are in the reciprocal axes of the conventional cell.", "The remaining notes are on the crystal's structure and ground state.", "The gap in r²SCAN is typically 20 to 30% too narrow, by our tests."], "caution": "Some of these results are doubtful; see the notes after them.", "structure": {"cell": {"a": 10.445, "b": 9.981, "c": 9.229}, "sites": [["Rb", "8b", 0.2141, 0.2411, 0], ["O", "4a", 0, 0.04, 0.9975], ["O", "4a", 0, 0.4546, 0.9498], ["H", "4a", 0, 0.0035, 0.4041], ["H", "4a", 0, 0.0331, 0.5663], ["Se", "4a", 0, 0.4876, 0.7785], ["Cl", "4a", 0, 0.2421, 0.7017], ["Cl", "4a", 0, 0.2654, 0.2897], ["Cl", "8b", 0.2376, 0.4955, 0.7492]], "relaxed_in": "r²SCAN", "starting_structure": "a measured one from the Crystallography Open Database"}, "values": {"conductivity_W_per_m_K": null}, "ground_state": {"method": "r²SCAN", "program": "dft", "energy_above_hull_meV_per_atom": 0, "magnetic_order": "none"}, "notes_on_the_results": {"notes": ["The conductivity isn't settled, since at 300 K the calculated widths of its phonons are on average 89.8% of their frequencies, counting none as over 100%, and we trust this perturbation theory only up to 8%. Without four-phonon scattering, whose calculated rates are unsure once they are so high, the mean width would be 10.1%. The fitted force constants give no imaginary phonon.", "The solution itself came to 0.80 W/(m K), as a mean over directions. That and the figures below may be far off, and count as no values. In our tests, crystals that were too anharmonic mostly came out at 0.4 to 0.9 times their measured conductivities, but CuI at 4 times. The force constants were fitted to the forces in 70 randomly displaced supercells, with Born charges found by perturbation theory with r²SCAN.", "By direction, the solution came to 0.17 W/(m K) along a, 0.83 along b and 1.41 along c.", "The heat capacity is 1.59 MJ/(m³ K). In displacements as large as classical thermal motion's, the cubic forces are 25% of the harmonic ones. The strongest bonds set that figure, which says little of a loosely held atom. Over all the modes, most of which carry little heat, the phonons' widths are on average 89.8% of their frequencies, and would be 10.1% without four-phonon scattering. Four-phonon collisions make 88% of the scattering of those that carry the heat.", "Half of the heat is carried by phonons below 22 cm⁻¹, and nine tenths below 77, in a spectrum that reaches 3803 and whose widest gap runs from 1623 to 3686. Half is carried by free paths of over 0.68 nm, in modes that hold 0.37% of the heat capacity. Half is carried by phonons that are faster than 1.5 km/s, and half by those that live longer than 0.38 ps. These medians follow whichever modes still carry the heat, so more scattering can raise them. Those figures are of the mean over directions. In the worst one, half of the heat is carried by modes that hold 0.20% of the heat capacity, and the carriers' velocities have a median component that way of 1.3 km/s, and their lifetimes a median of 0.39 ps. In the best, those are 0.12%, 1.5 km/s and 0.72 ps.", "By frequency, in steps of 20 cm⁻¹ from zero, the shares of the heat are 38, 41, 6, 6, 2, 1 and 1%, with 5% above 140. By branch, counted from the lowest at each wavevector, the first 6 carry 27, 26, 26, 2, 0 and 0%, and the other 60 together 18%.", "These are the 8 modes with the largest shares of the heat on this mesh of 250 wavevectors, each with its number of equivalent wavevectors, its frequency, speed and lifetime, and their joint share: branch 3 at q = (0, 0, 1/5), ×2, 22 cm⁻¹, 2.9 km/s, 1.6 ps, 10.3%; branch 2 at q = (1/5, 0, 0), ×2, 12 cm⁻¹, 1.8 km/s, 3.0 ps, 6.0%; branch 1 at q = (1/5, 1/5, 1/5), ×8, 18 cm⁻¹, 1.4 km/s, 0.72 ps, 3.2%; branch 2 at q = (0, 0, 1/5), ×2, 13 cm⁻¹, 1.8 km/s, 1.3 ps, 3.2%; branch 1 at q = (0, 1/5, 1/5), ×4, 15 cm⁻¹, 1.5 km/s, 1.1 ps, 3.1%; branch 2 at q = (0, 1/5, 0), ×2, 12 cm⁻¹, 1.8 km/s, 1.3 ps, 3.0%; branch 1 at q = (1/5, 1/5, 0), ×4, 14 cm⁻¹, 1.4 km/s, 1.3 ps, 3.0%; branch 3 at q = (0, 1/5, 0), ×2, 20 cm⁻¹, 3.0 km/s, 0.45 ps, 2.7%. The modes nearest Γ also stand for the longer waves that the mesh misses, so their shares, and those of the lowest frequencies, depend on the mesh. The four-phonon rates are sampled at random, so the lifetime and share of a mode that is scattered mostly that way can be far off.", "It would be 29% higher without four-phonon scattering, the same with one isotope of each element, and the same by relaxation times. Tunnelling between modes gives 98% of it, or 0.78 W/(m K), which is left out of the shares of the heat above. In grains of 100 nm, whose walls scatter every phonon, it is 0.80 W/(m K), or 100% as much. That includes 0.78 W/(m K) of tunnelling, which was calculated again with the walls' scattering added to the modes' widths. Of the heat in those grains, tunnelling aside, half is carried below 23 cm⁻¹ and nine tenths below 78, and the lowest three branches carry 79%. With tunnelling, the conductivity within such a grain is 0.17 W/(m K) along a, 0.83 along b and 1.41 along c. Tunnelling isn't calculated again for the mean values without four-phonon scattering and with one isotope of each element, but is held at 0.78 W/(m K).", "By the fitted force constants, the lowest optical mode at Γ is 34 cm⁻¹, with 72% of its kinetic energy on Rb and 22% on Cl (20% on Cl3); and the lowest mode of the waves that double the cell, at q = (0, 0, 1/2), is 26 cm⁻¹, moving the atoms mostly along a, with 47% of its kinetic energy on Rb, 31% on Cl (16% on Cl3) and 14% on Se. Under 40 cm⁻¹ the fit can be off by tens of cm⁻¹, and can hide a weak instability. A mode can be low because its atoms are heavy, so these shares needn't show which atom is held most loosely.", "At 300 K its phonons are strongly damped. Heat then also shifts their frequencies, which is left out, and can change the value by a third or more. The widths and the four-phonon share may be too high, and the conductivity too low, since the crystal has stiff bonds, with phonons up to 3803 cm⁻¹, and where such bonds swing, as in a molecular ion, this method can overstate four-phonon scattering. Hydrogen's zero-point motion is large, and its effect on the force constants is left out. In our test, r²SCAN gave LiH 1.5 times its measured conductivity, and NaH 3 times a pressed pellet's.", "A separate calculation of its harmonic spectrum, by frozen waves, found no imaginary mode at its own wavevectors."]}, "run_times": {"this_property": ["Drawing of randomly displaced supercells: 2 s on 4 vCPUs (AMD EPYC).", "r²SCAN single point, 64 runs: from 8 s (88 atoms, 2 k-points) to 29 s (110 atoms, 6 k-points) on 16 vCPUs (AMD EPYC), summing to 15 min.", "r²SCAN single point, 10 runs (66 atoms, 2 k-points): 19 to 24 s each on 4 vCPUs (AMD EPYC), summing to 3.6 min.", "r²SCAN DFPT permittivity and Born charges with their ground state (22 atoms, 32 k-points, further k-points of its own for the field's response): 21 s on 16 vCPUs (AMD EPYC).", "phono3py and FourPhonon, phonon Boltzmann transport with three-phonon scattering and randomly sampled four-phonon processes, after a fit of force constants to given forces (22 atoms, 250 three-phonon q-points): 7.4 min on 16 vCPUs (AMD EPYC).", "Together these used 6.2 vCPU-hours."]}}